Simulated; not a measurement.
{"formula": "TlPdTe", "space_group": "C2/m", "property": "optical response and colour of a metal", "method": {"name": "r²SCAN+rVV10", "program": "dft", "known_error": "In our tests on 21 metals, its reflectance near 633 nm missed the measured one by 4 percentage points in the median, but by 19 to 28 in copper, TiN and AuAl₂, and in an earlier test by 38 in VN."}, "notes": ["The spectrum is that of independent particles, without local fields or spin–orbit coupling. The free electrons' damping isn't calculated, but taken as 0.1 eV. The transitions between bands are smeared by 0.1 eV, and their lifetimes, which would smooth peaks and dips, are left out.", "A reflectance is a flat surface's at normal incidence, and the colour is that of its mirror reflection in daylight. They and ε are means over polarisations. The film is free-standing and has that mean ε, and the sunlight is AM1.5G. The sphere is far smaller than the wavelength, and a value for a range is a mean over photon energy.", "Local fields would change ε most for light polarised perpendicular to its layers.", "The lowest plasmon is taken as the first energy at which ε₁ rises through zero with an ε₂ under 2, or under 5 if that zero is sharp. The strongest peak of energy loss can lie far higher. Over 8 eV ε₁ often grazes zero, so the plasmon can be many eV wide, and another zero could have counted. Its energy hasn't been tested against measurement."], "structure": {"cell": {"a": 12.565, "b": 4.007, "c": 6.404, "beta": 95.55}, "sites": [["Tl", "4i", 0.1453, 0, 0.3789], ["Pd", "2a", 0, 0, 0], ["Pd", "2d", 0, 0.5, 0.5], ["Te", "4i", 0.3859, 0, 0.1353]], "relaxed_in": "r²SCAN+rVV10", "starting_structure": "a calculated one from the Alexandria database"}, "values": {"unscreened_plasma_energy_of_free_electrons_eV": 2.74, "least_unscreened_plasma_energy_over_polarisations_eV": 1.8, "polarisation_of_plasmon_and_onset": "in the direction in which the crystal conducts best", "lowest_plasmon_eV": 10.35, "interband_onset_eV": 0.32, "reflectance_percent": {"450 nm": 52, "550 nm": 52, "633 nm": 50, "650 nm": 50}, "permittivity_at_633_nm": {"ε1": 8.2, "ε2": 19}, "interband_ε2": {"0.5 eV": 2.7, "0.75 eV": 7.1, "1 eV": 19, "1.25 eV": 23, "1.5 eV": 21, "2 eV": 19, "3 eV": 12, "5 eV": 5.9}, "colour_CIELAB": {"L*": 77, "a*": -2, "b*": 0, "C*": 2}, "sunlight_absorbed_by_an_opaque_piece_percent": 50, "daylight_through_a_10_nm_film_percent": 23, "width_of_hyperbolic_range_eV": 0.04, "absorption_of_a_small_sphere_in_water_um2_per_um3": {"400 to 700 nm": 15, "700 to 1350 nm": 3.7}, "mean_interband_ε2_from_800_to_2500_nm": 15}, "ground_state": {"method": "r²SCAN+rVV10", "program": "dft", "energy_above_hull_meV_per_atom": 30, "magnetic_order": "none"}, "notes_on_the_results": {"notes": ["The free electrons' plasma energy is 2.74 eV (3.3 at 15° from a, 2.9 along b and 1.8 at 21° from c). The plasmon is given for light polarised in the direction in which the crystal conducts best. That polarisation's ε₁ first rises through zero at 0.55 eV, but with an ε₂ of 11 that is too damped to count as a plasmon. The lowest zero that is sharp, or has little loss, is the plasmon at 10.35 eV.", "Up to 8 eV, the mean ε₂ of the transitions between bands has a local peak of 23 at 1.3 eV. For light polarised in the direction in which the crystal conducts best, the ε₂ of the transitions between bands first reaches 1 at 0.32 eV. A clear window, in which it stays under 1 just above the plasmon, is looked for only where the plasmon lies under 5 eV.", "At 633 nm, depending on the polarisation, the reflectance runs from 45 to 54%, a contrast of 9 points.", "The absorption of a small sphere of it in water has no strong, clear peak between 0.5 and 5 eV, but rises to 79 μm² per μm³ by 5 eV. The sphere's plasmon needs ε₁ near −3.5 and a small ε₂.", "From 2.16 eV to 3.69 eV, ε₁ is negative for one polarisation and positive for another, and that is the widest of several such stretches. But to count as hyperbolic it has to be larger in size than ε₂ in both, and no such range is 0.05 eV wide. Within that stretch it comes nearest at 2.64 eV, where ε is −4.7 + 15i along b and 7.5 + 24i at 26° from c.", "The remaining notes are on the crystal's structure and ground state.", "The crystal lies 30 meV per atom above another structure of this formula, one from Alexandria in space group C2/m too, with much the same sites but 4% smaller in volume."]}, "run_times": {"this_property": ["r²SCAN+rVV10 single point with independent-particle optics (6 atoms, 432 k-points, 103 bands, k·p interpolation between the k-points): 37 s on 16 vCPUs (Intel Xeon)."]}}